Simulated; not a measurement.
{"formula": "AuClF2", "space_group": "Pnna", "property": "relaxed structure and formation energy", "method": {"name": "r²SCAN+rVV10", "program": "our DFT code", "known_error": "On crystals of molecules or chains in our tests, it missed measured formation enthalpies by 0.07 eV per atom and volumes by 3% on average; but in 131 F-rich crystals, r²SCAN+rVV10, mostly without a U, made every volume smaller than the measured one, by 6% on average. Its competing phases and elements may have used any of our builds. Put on one zero, their energies agreed within 0.13 meV per atom in nine of ten, but about one magnetic run in fifty ended in another state."}, "notes": ["The values with spin–orbit coupling rest on a further run, with no atom moved. All the others leave it out. In our tests on six compounds, our DFT code and VASP differed by 0.01 eV per atom on average in the coupling's effect on the formation energy.", "The hull is built from a list of measured and predicted phases of these elements, in the same method. Most of those were relaxed by a learned potential and then loosely by DFT, which in a few left the potential's cell as it was.", "In our tests the cohesive energies of 22 transition metals missed by 0.4 eV per atom on average, and a compound carries its elements' errors in proportion.", "The formation energy is relative to fcc Au, Cl₂ molecules and F₂ molecules.", "Our list of phases has no other structure of this formula, so none was compared.", "In our tests on compounds of Rh, Ir, Pd, Pt or Au with oxygen or a halogen, the gap in r²SCAN+rVV10 was typically 30 to 50% narrower than HSE06's, which may itself be too wide."], "structure": {"cell": {"a": 7.256, "b": 4.159, "c": 9.306}, "sites": [["Au", "4c", 0.25, 0, 0.0829], ["Cl", "4d", 0.0675, 0.25, 0.25], ["F", "8e", 0.117, 0.2256, 0.9343]], "relaxed_in": "r²SCAN+rVV10", "before_relaxation": {"source": "a calculated one from the Open Quantum Materials Database", "space_group": "Pnna", "cell": {"a": 6.993, "b": 4.207, "c": 9.128}, "sites": [["Au", "4c", 0.25, 0, 0.0806], ["Cl", "4d", 0.0599, 0.25, 0.25], ["F", "8e", 0.1154, 0.2352, 0.9257]]}}, "values": {"formation_energy_eV_per_atom": -0.947, "energy_above_hull_meV_per_atom": 0, "cohesive_energy_eV_per_atom": 2.67, "band_gap_eV": 2.07, "gap_is_direct": true, "least_direct_gap_eV": 2.07, "density_g_per_cm3": 6.4, "volume_Å3_per_atom": 17.55, "magnetic_order": "none", "formation_energy_with_spin_orbit_eV_per_atom": -0.968, "band_gap_with_spin_orbit_eV": 2.06, "least_direct_gap_with_spin_orbit_eV": 2.06, "dimensions_of_bonding": 1, "is_polar": false, "nearest_neighbours_Å": {"Au–F": 1.93, "Au–Cl": 2.29}, "neighbours": {"Au": "2 F at 1.93 Å (88° apart) and 2 Cl at 2.29 Å [AuF₂Cl₂ square, angles 88 to 95°]", "Cl": "2 Au at 2.29 Å (109° apart)", "F": "1 Au at 1.93 Å"}, "shortest_distances_of_other_pairs_Å": {"Au–Au": 3.74}, "lowest_mixture_of_other_formulas": [{"formula": "AuF3", "space_group": "P6_122", "share_of_atoms": 0.667, "formation_energy_eV_per_atom": -1.153, "structure_is_from": "the Materials Project"}, {"formula": "AuCl3", "space_group": "P2_1/c", "share_of_atoms": 0.333, "formation_energy_eV_per_atom": -0.454, "structure_is_from": "the Materials Project"}], "energy_above_that_mixture_meV_per_atom": -27}, "notes_on_the_results": {"notes": ["DFT reaches this structure both by itself and after a learned potential has taken the relaxation's first steps. No distortion of lower symmetry was looked for, except any that an order of spins or orbitals brings, so the crystal may be unstable against one.", "Through its 2 Cl and 2 F, Au shares corners with 2 Au (Au–Cl–Au 109°).", "The strongest bonds, judged by their lengths, form chains, and the shortest contact between those is F–F at 2.81 Å.", "The relaxed crystal is itself among the listed phases, one from OQMD.", "No moments survive from a start with parallel spins.", "The band gap is direct, at Γ."]}, "run_times": {"relaxation_and_ground_state": ["The learned potential PET-MAD, first guess at the structure, which DFT may not use (16 atoms): 14 s on 4 vCPUs (Intel Xeon).", "Our DFT code, r²SCAN+rVV10 single point, 3 runs (16 atoms): from 17 s (24 k-points) to 36 s (36 k-points, spin-polarised) on 4 vCPUs (Intel Xeon), summing to 86 s.", "Our DFT code, r²SCAN+rVV10 relaxation, 4 runs (16 atoms): from 7 s (36 k-points, 10 steps) to 15 s (144 k-points, 2 steps) on 16 vCPUs, summing to 38 s.", "Our DFT code, r²SCAN+rVV10 relaxation (16 atoms, 24 k-points, 5 steps): 26 s on 4 vCPUs (Intel Xeon).", "Our DFT code, r²SCAN+rVV10 single point with band energies (16 atoms, 36 k-points, bands at 67 k-points): 11 s on 16 vCPUs (Intel Xeon).", "Our DFT code, r²SCAN+rVV10 single point with band energies (16 atoms, 36 k-points, bands at 4 k-points): 8 s on 4 vCPUs (Intel Xeon).", "Our DFT code, r²SCAN+rVV10+SOC single point with band energies (16 atoms, 24 k-points, bands at 12 k-points): 13 s on 16 vCPUs (Intel Xeon).", "Together these used 25 vCPU-minutes."]}}